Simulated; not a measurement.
{"formula": "Li2CaGeO4", "space_group": "I-42m", "property": "point defect", "of": {"defect": "La on Ca's site"}, "method": {"name": "HSE06 supercell at one k-point, with the atoms held where r²SCAN left them after a search in PBEsol, and corrected for its size", "program": "VASP 6.6.1, with our DFT code for the band gap and the permittivities, and pydefect 0.10.1 for the correction"}, "notes": ["Charges from +1 to −1 were calculated, in a supercell of 64 atoms whose images lie 9.8 Å apart. There, at one mean-value k-point, away from Γ, VASP relaxed eleven defect structures with PBEsol, and then, with r²SCAN, the best at each charge that the defect held. A relaxation stops, often at its first step in the second functional, once it is predicted to gain under 4 meV more in the first or 8 meV in the second, and that gain is counted. One that runs out of steps may have up to 50 meV left. The size correction (after Kumagai and Oba) uses a static permittivity of 8.2 to 12.1 by axis.", "This La has its usual valence at a charge of +1, so at −1 the last electrons may be trapped on the host's atoms beside it. Only the nearest neighbours are listed, so longer bonds may be left out.", "The remaining notes are on the crystal's structure and ground state.", "The gap in r²SCAN is typically 20 to 30% too narrow, by our tests."], "caution": "Some of these results are doubtful; see the notes after them.", "values": {"host_band_gap_eV": 6.17, "stable_charges": [1, -1], "transition_levels": [{"charges": "+1/-1", "above_valence_band_eV": 5.25, "below_conduction_band_eV": 0.92}]}, "structure": {"cell": {"a": 5.124, "c": 6.583}, "sites": [["Li", "4d", 0, 0.5, 0.25], ["Ca", "2a", 0, 0, 0], ["Ge", "2b", 0, 0, 0.5], ["O", "8i", 0.2019, 0.2019, 0.3508]], "relaxed_in": "r²SCAN", "starting_structure": "a measured one from the Crystallography Open Database"}, "ground_state": {"method": "r²SCAN", "program": "our DFT code", "energy_above_hull_meV_per_atom": 0, "magnetic_order": "none"}, "notes_on_the_results": {"notes": ["VASP then ran HSE06 on three of the defect's structures and on the perfect cell, with the atoms held. Those are the states that were stable in r²SCAN or might become so, with any other spin that lay lowest in PBEsol but that neither of the two could hold, and the hybrid hasn't tested any other charge. The valence-band top is the perfect cell's highest level, moved by r²SCAN's step from its k-point to the true top, and the gap of 6.2 eV is HSE06's by our DFT code.", "As the Fermi level rises through the gap, the defect's charge goes from +1 to −1. (+1/−1) lies 5.25 eV above the valence-band top and 0.92 eV below the conduction-band bottom. It takes more than one electron at once (negative U), and there the charge 0 lies 0.84 eV higher by a hydrogen-like estimate.", "Counting from the valence-band top, the study from r²SCAN's energies, in the same gap, has (+1/−1) at 5.20 eV.", "At a charge of +1, it has 8 O at 2.42 to 2.68 Å, where Ca had 8 O at 2.37 to 2.73 Å. At a charge of −1, it has 8 O at 2.37 to 2.79 Å, where Ca had 8 O at 2.37 to 2.73 Å, and one O atom has moved 1.1 Å towards the defect's site.", "Where La has a partly filled d or f shell, its levels are less sure, since its structures and spins come from semilocal functionals, and a hybrid too can misplace such a shell. At a charge of −1 the extra electrons spread widely from each of the search's usual starting structures that settled in PBEsol, whose conduction band lies too low. So four distorted starting structures were relaxed again at a k-point where that band lies 0.84 eV higher. The lowest structure that kept those electrons localised was relaxed in r²SCAN at the usual k-point, and kept them there too.", "HSE06 often makes so wide a gap too narrow, by a few tenths of an eV or, in the widest, by over 2 eV, so levels may lie further from one edge or both than is given, and one just inside the true gap may be missed."], "on_the_method": {"known_error": "Twenty donors' levels were 0.13 eV from measured ones on average, but the eight deeper than 0.1 eV were 0.3 off and the worst 1.2."}}, "run_times": {"this_property": ["Our DFT code, r²SCAN single point (8 atoms, 5×5×5 k-mesh): 5 s on 4 vCPUs (AMD EPYC).", "Our DFT code, HSE06 single point with band energies (8 atoms, 75 k-points, bands at 3 k-points): 18 s on 16 vCPUs (AMD EPYC).", "Our DFT code, r²SCAN single point with band energies (8 atoms, 6×6×6 k-mesh, bands at 4 k-points): 7 s on 4 vCPUs (AMD EPYC).", "Our DFT code, r²SCAN DFPT Γ-point phonons, permittivity and Born charges with their ground state (8 atoms, 5×5×5 k-mesh, further k-points of its own for the field's response): 22 s on 4 vCPUs (AMD EPYC).", "pydefect, finite-size charge corrections, 20 runs: 2 to 3 s each on 4 vCPUs, summing to 47 s.", "Its runs, timed or not, include those on the perfect crystal, and the semilocal search for the defect's structures."]}}